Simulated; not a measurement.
{"material": "amorphous Si₅₀Ge₃₃Mg₁₇ oxide", "family": "silicate glasses and oxynitrides", "design": {"base": "Si", "second": "Mg", "second_percent": 17, "third": "Ge", "third_percent": 33, "fourth": null, "fourth_percent": 0, "nitrogen": 0}, "nominal_atomic_percent": {"Ge": 11.66, "Mg": 6.01, "O": 64.66, "Si": 17.67}, "method": "One cell of this glass, which learned potentials quenched from the melt and DFT then relaxed. One cell's values scatter about the glass's. Springs kept the hot anions from pairing. So fast a quench leaves more disorder than a real glass has, and the composition may really crystallise or unmix. VASP then calculated the cells in r²SCAN+rVV10 at one k-point, without spin. A cell counts as relaxed if no force is over 0.15 eV/Å. A learned potential proposes how the ions follow a strain or a field, and directions in which it slides are pinned. That can leave one cell's modulus a fifth too high. The moduli are Voigt's averages, an upper bound. Neighbours are counted within 1.32 times the cation's usual distance to its three nearest anions, and their means are over the cations. The mean bond length averages each kind of bond's median. The formation energy is from the elements' crystals and molecules, whose runs had their own cutoff and k-meshes, with no correction. The electrons' responses are plain r²SCAN's. The spectrum is of independent electrons on a finer mesh, with the empty bands raised by HSE06's shift. Tauc's line is fitted where α is 30,000 to 200,000 per cm, and no gap is given where it ends well below the cells' lowest transitions. The index is at 633 nm, from ε∞ in a finite field, with that spectrum's dispersion.", "check_against_measurements": {"summary": "Against measurements on dense films and bulk glasses of oxides and oxynitrides, this method's mean error, and its root-mean-square error in a change, were: density 1% low and 5% (45 cases); Young's modulus 18% low and 21% (29 cases); index 1% high and 3% (34 cases); dielectric constant κ 3% low and 37% (76 cases); Tauc gap 13% low and 23% (31 cases, and 1 with no value). Over amorphous materials of all sorts, they were 1% high and 2% for 50 bond lengths, and 1% high and 13% for 53 coordination numbers. No formation energy or thermal conductivity was compared.", "properties": {"density": {"bar": "met", "least_change_taken_as_resolved": "12%"}, "Young's modulus": {"bar": "missed, with an error in a change of 21% (23% among films), against a bar of 11% and 64% for predicting no change", "least_change_taken_as_resolved": "26%"}, "refractive index": {"bar": "missed, with an error in a change of 4.1% among films, against a bar of 3.5% and 19% for predicting no change", "least_change_taken_as_resolved": "7%"}, "dielectric constant κ": {"bar": "missed, with an error in a change of 37% (45% among films), against a bar of 15% and 90% for predicting no change", "least_change_taken_as_resolved": "45%"}, "Tauc gap": {"bar": "missed, with an error in a change of 23%, against a bar of 9% and 39% for predicting no change", "least_change_taken_as_resolved": "26%"}, "mean bond length": {"bar": "missed, with an error in a change of 2.7% among films, against a bar of 2% and 22% for predicting no change", "least_change_taken_as_resolved": "4%"}, "mean coordination number": {"bar": "missed, with an error in a change of 13% (15% among films), against a bar of 10% and 69% for predicting no change", "least_change_taken_as_resolved": "17%"}}}, "atoms_in_the_cell": {"Ge": 12, "Mg": 6, "O": 66, "Si": 18}, "density_g_per_cm3": 3.213, "youngs_modulus_gpa": 79.091, "mean_coordination": 4.306, "mean_bond_length_angstrom": 1.757, "formation_energy_ev_per_atom": -2.523, "bulk_modulus_gpa": 62.349, "shear_modulus_gpa": 30.689, "failures": [], "structure_from_the_learned_potential": {"cubic_cell_side_angstrom": 11.04, "positions_angstrom": {"Ge": [[10.204, 4.385, 3.514], [0.831, 5.674, 7.111], [8.839, 1.179, 6.53], [4.543, 10.355, 3.075], [6.477, 3.098, 7.307], [6.352, 8.509, 4.585], [0.738, 6.869, 10.36], [2.198, 4.976, 4.318], [2.427, 1.511, 10.778], [4.892, 11.04, 0.207], [1.966, 8.438, 7.305], [6.076, 5.688, 5.994]], "Mg": [[4.774, 6.814, 2.799], [4.151, 3.722, 2.783], [1.756, 0.167, 7.643], [10.555, 0.28, 10.193], [1.268, 3.818, 1.537], [6.921, 5.132, 1.381]], "O": [[3.632, 5.503, 3.558], [7.069, 1.558, 3.322], [1.981, 4.814, 6.016], [4.004, 1.476, 0.53], [3.373, 7.485, 7.904], [8.753, 10.696, 2.581], [2.944, 10.58, 2.363], [7.961, 7.979, 4.179], [7.071, 5.54, 10.453], [1.401, 5.422, 0.032], [3.652, 5.374, 9.587], [9.277, 4.168, 10.374], [9.815, 6.028, 4.002], [9.084, 10.789, 7.491], [9.886, 9.199, 9.209], [9.801, 1.684, 0.148], [8.569, 3.674, 3.814], [0.858, 6.808, 8.622], [9.696, 9.726, 0.45], [5.673, 6.761, 1.072], [0.446, 1.33, 8.697], [4.307, 0.002, 4.666], [7.182, 1.611, 6.765], [2.62, 3.154, 4.125], [6.082, 3.939, 5.811], [0.951, 5.06, 3.095], [1.372, 1.948, 6.425], [11.04, 3.16, 4.536], [5.701, 6.706, 4.641], [1.389, 0.903, 4.043], [8.19, 6.35, 2.008], [7.686, 6.18, 6.311], [10.21, 5.623, 6.573], [5.411, 7.38, 9.53], [3.16, 1.014, 9.068], [1.681, 8.203, 11.033], [3.862, 9.662, 10.873], [6.77, 10.268, 4.296], [1.511, 10.942, 10.799], [0.703, 4.068, 8.06], [2.045, 3.153, 10.29], [4.962, 8.664, 3.337], [0.409, 9.67, 7.085], [5.437, 8.944, 6.06], [10.145, 7.145, 10.889], [5.66, 10.74, 1.737], [9.959, 8.283, 2.634], [5.703, 0.37, 9.741], [9.248, 8.139, 6.915], [2.849, 9.768, 6.393], [10.35, 3.775, 1.744], [7.865, 3.22, 1.305], [4.79, 0.193, 7.239], [9.031, 0.657, 4.892], [1.616, 1.754, 1.514], [7.671, 8.157, 10.633], [6.051, 3.97, 2.776], [5.125, 2.588, 8.286], [2.093, 9.518, 8.8], [3.352, 4.252, 1.101], [9.84, 2.501, 7.025], [5.208, 5.691, 7.508], [8.81, 6.228, 8.68], [1.306, 7.237, 6.23], [7.561, 3.927, 8.374], [0.343, 10.477, 2.241]], "Si": [[0.313, 2.563, 7.644], [8.924, 7.109, 3.173], [2.328, 9.535, 10.384], [4.378, 6.513, 8.62], [9.263, 8.46, 10.539], [2.79, 4.579, 10.678], [4.396, 10.192, 6.074], [1.346, 2.314, 4.806], [9.956, 9.778, 2.075], [7.396, 3.071, 2.91], [9.015, 6.546, 7.084], [9.356, 3.113, 0.589], [1.577, 0.422, 2.512], [4.729, 1.047, 8.594], [7.901, 0.242, 3.8], [6.435, 7.071, 10.729], [8.216, 4.931, 9.435], [9.941, 9.422, 7.574]]}}, "structure_relaxed_by_dft": {"cubic_cell_side_angstrom": 11.005, "positions_angstrom": {"Ge": [[10.185, 4.385, 3.524], [0.826, 5.635, 7.111], [8.789, 1.151, 6.529], [4.619, 10.358, 3.077], [6.429, 3.094, 7.276], [6.321, 8.471, 4.551], [0.714, 6.837, 10.339], [2.207, 4.952, 4.358], [2.425, 1.507, 10.765], [4.893, 0.004, 0.192], [1.951, 8.411, 7.24], [6.043, 5.647, 5.938]], "Mg": [[4.717, 6.795, 2.771], [4.14, 3.688, 2.805], [1.755, 0.163, 7.627], [10.517, 0.287, 10.176], [1.278, 3.808, 1.552], [6.867, 5.133, 1.366]], "O": [[3.64, 5.47, 3.591], [7.037, 1.583, 3.312], [2.026, 4.78, 6.063], [4.021, 1.492, 0.533], [3.352, 7.428, 7.813], [8.767, 10.718, 2.545], [3.003, 10.588, 2.364], [7.956, 7.989, 4.198], [7.034, 5.536, 10.406], [1.403, 5.412, 0.064], [3.639, 5.366, 9.557], [9.251, 4.174, 10.339], [9.793, 6.034, 3.997], [9.026, 10.721, 7.487], [9.866, 9.103, 9.157], [9.773, 1.693, 0.167], [8.55, 3.68, 3.83], [0.842, 6.771, 8.601], [9.678, 9.702, 0.424], [5.619, 6.749, 1.048], [0.436, 1.302, 8.69], [4.32, 0.055, 4.66], [7.132, 1.586, 6.772], [2.622, 3.122, 4.143], [6.029, 3.893, 5.753], [0.966, 5.035, 3.124], [1.367, 1.927, 6.432], [11.004, 3.14, 4.548], [5.678, 6.688, 4.601], [1.377, 0.871, 4.056], [8.121, 6.351, 2.027], [7.663, 6.105, 6.25], [10.176, 5.543, 6.538], [5.383, 7.376, 9.46], [3.142, 1.013, 9.063], [1.653, 8.183, 10.99], [3.858, 9.628, 10.831], [6.697, 10.236, 4.145], [1.505, 10.903, 10.767], [0.684, 4.044, 8.072], [2.033, 3.152, 10.283], [4.918, 8.634, 3.323], [0.407, 9.643, 7.047], [5.472, 8.959, 6.044], [10.084, 7.097, 10.885], [5.705, 10.707, 1.7], [9.92, 8.271, 2.615], [5.71, 0.39, 9.694], [9.229, 8.086, 6.84], [2.844, 9.723, 6.329], [10.331, 3.782, 1.75], [7.841, 3.251, 1.313], [4.742, 0.208, 7.222], [8.967, 0.61, 4.892], [1.626, 1.751, 1.533], [7.627, 8.151, 10.598], [6.025, 3.995, 2.785], [5.073, 2.611, 8.264], [2.107, 9.477, 8.753], [3.358, 4.253, 1.122], [9.801, 2.471, 7.007], [5.21, 5.643, 7.478], [8.771, 6.217, 8.627], [1.26, 7.195, 6.19], [7.534, 3.896, 8.349], [0.391, 10.414, 2.218]], "Si": [[0.303, 2.541, 7.645], [8.892, 7.107, 3.174], [2.321, 9.505, 10.341], [4.356, 6.484, 8.564], [9.224, 8.42, 10.5], [2.791, 4.571, 10.659], [4.388, 10.177, 6.049], [1.34, 2.284, 4.813], [9.949, 9.762, 2.051], [7.372, 3.1, 2.92], [8.989, 6.495, 7.02], [9.331, 3.129, 0.597], [1.608, 0.41, 2.522], [4.703, 1.062, 8.572], [7.868, 0.257, 3.75], [6.39, 7.068, 10.674], [8.184, 4.922, 9.395], [9.905, 9.363, 7.531]]}}, "run_times": ["melt and quench on the learned potential PET-MAD-S 1.6 (with VASP's single points, to correct its pressure), 6 runs (99 to 102 atoms): 3,163 to 7,877 s each on 4 vCPUs (AMD EPYC, Intel Xeon).", "r²SCAN+rVV10 relaxation in VASP, 6 runs (99 to 102 atoms): 500 to 1,490 s each on 16 vCPUs (AMD EPYC, Intel Xeon).", "r²SCAN response to a field in VASP, 4 runs (99 to 102 atoms): 1,057 to 1,575 s each on 16 vCPUs (AMD EPYC, Intel Xeon).", "r²SCAN response to a field in VASP (again, by damped steps, as the Born charges had missed their sum rule), 3 runs (102 atoms): 1,333 to 1,842 s each on 16 vCPUs (AMD EPYC).", "r²SCAN+rVV10 force constants in VASP, 4 runs (99 to 102 atoms): 753 to 1,124 s each on 16 vCPUs (AMD EPYC, Intel Xeon).", "r²SCAN+rVV10 elastic constants in VASP, 6 runs (99 to 102 atoms): 1,227 to 3,264 s each on 16 vCPUs (AMD EPYC, Intel Xeon).", "HSE06 levels in VASP, 4 runs (99 to 102 atoms): 122 to 194 s each on 16 vCPUs (AMD EPYC, Intel Xeon).", "r²SCAN optical spectrum in VASP, 4 runs (99 to 102 atoms): 383 to 759 s each on 16 vCPUs (AMD EPYC)."]}